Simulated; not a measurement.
{"formula": "CdGa2S4", "space_group": "I-4", "property": "relaxed structure and ground state", "method": {"name": "optB88-vdW", "program": "VASP 6.6.1", "in_general": "The crystal is relaxed with density functional theory in VASP, a plane-wave PAW code, using optB88-vdW, a nonlocal van der Waals functional, with spin. DFT starts from a learned potential's guess (PET-MAD or PET-OMat) where that lies near the starting structure, and from the starting structure too where the guess goes far. A few collinear magnetic orders are tried wherever a moment survives, and the relaxation keeps the starting symmetry unless such an order lowers it. All this is at 0 K, for perfectly ordered crystals, without zero-point energy, spin–orbit coupling or a Hubbard U. VASP gives the energies, forces and stresses, and our own optimiser moves the atoms and the cell, with the stress corrected for the finite cutoff."}, "structure": {"cell": {"a": 5.581, "c": 10.307}, "sites": [["Cd", "2a", 0, 0, 0], ["Ga", "2b", 0, 0, 0.5], ["Ga", "2c", 0, 0.5, 0.25], ["S", "8g", 0.2278, 0.2346, 0.6379]], "relaxed_in": "optB88-vdW", "starting_structure": "a measured one from the Crystallography Open Database", "before_relaxation": {"space_group": "I-4", "cell": {"a": 5.576, "c": 10.074}, "sites": [["Cd", "2a", 0, 0, 0], ["Ga", "2b", 0, 0, 0.5], ["Ga", "2c", 0, 0.5, 0.25], ["S", "8g", 0.23, 0.24, 0.64]]}}, "values": {"volume_Å3_per_atom": 22.94, "density_g_per_cm3": 3.93, "formation_energy_eV_per_atom": -0.745, "band_gap_eV": 2.03, "least_direct_gap_eV": 2.03, "magnetic_order": "none"}, "measured": ["Measured at an unlisted temperature: a = 5.576 Å and c = 10.074 Å (Hahn et al., Zeitschrift für anorganische und allgemeine Chemie 279, 241, 1955; COD 1537372). The relaxed volume is 2.5% larger. In the measured cell, the relaxed fractional coordinates put every atom within 0.04 Å of its measured place."], "notes_on_the_results": {"notes": ["Relaxed CdGa₂S₄: space group I-4, 7 atoms in the primitive cell, 22.94 Å³ per atom, 3.93 g/cm³", "Neighbours: Cd has 4 S at 2.55 Å [CdS₄ tetrahedron]. Ga1 has 4 S at 2.31 Å [GaS₄ tetrahedron, angles 104 to 112°]. Ga2 has 4 S at 2.31 Å [GaS₄ tetrahedron, angles 104 to 120°]. S has 2 Ga at 2.31 Å (110° apart) and 1 Cd at 2.55 Å. The shortest Cd–Ga distance is 3.80 Å and Ga–Ga 3.80 Å.", "Formation energy: −0.745 eV per atom, from hcp Cd (space group P6_3/mmc), α-Ga (space group Cmce) and orthorhombic S₈ (space group Fddd).", "Magnetism: no moments survive from a start with parallel spins.", "Band gap (optB88-vdW): 2.03 eV, direct, at Γ."]}, "run_times": {"this_calculation": ["VASP, optB88-vdW single point, 2 runs (7 atoms): 43 s (128 k-points) and 46 s (32 k-points, spin-polarised, light settings) on 16 vCPUs (AMD EPYC).", "The learned potential PET-OMat, finite-difference Hessian to precondition DFT's relaxation (7 atoms): 8 s on 4 vCPUs (Intel Xeon).", "VASP, optB88-vdW relaxation (7 atoms, 32 k-points, 3 steps): 45 s on 16 vCPUs (AMD EPYC).", "VASP, optB88-vdW single point with band energies (7 atoms, 4×4×4 k-mesh, bands at 98 k-points): 57 s on 16 vCPUs (AMD EPYC).", "Together these used 51 vCPU-minutes."]}}